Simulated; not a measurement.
{"formula": "C8H20Br2CoO6", "space_group": "P-1", "property": "refractive index and optical absorption", "method": {"name": "r²SCAN+rVV10 by independent particles, moved to HSE06's gap, without excitons, local fields, phonons or spin–orbit coupling", "program": "dft", "known_error": "We have no test on magnets, and in our tests on 54 other crystals with direct gaps over 1.2 eV, it missed the refractive index measured below the gap by 3% on average."}, "notes": ["The onsets share the error of HSE06's gap. In our tests on 44 magnetic insulators of 3d metals, HSE06 missed the measured gap, mostly an edge of absorption, by 0.7 eV on average, and was usually too wide.", "Coordinates of k are in the reciprocal axes of the conventional cell.", "The remaining notes are on the crystal's structure and ground state.", "Without a U, the gap in r²SCAN+rVV10 of a compound with moments on an open d shell can be several times too narrow.", "r²SCAN+rVV10 can choose the wrong magnetic order, or give one to a crystal that really has none."], "caution": "Some of these results are doubtful; see the notes after them.", "structure": {"cell": {"a": 5.716, "b": 6.86, "c": 10.062, "alpha": 99.77, "beta": 102.04, "gamma": 111.76}, "sites": [["Co", "1a", 0, 0, 0], ["H", "2i", 0.1609, 0.2516, 0.7913], ["H", "2i", 0.1609, 0.4851, 0.9023], ["H", "2i", 0.2343, 0.6306, 0.3586], ["H", "2i", 0.2665, 0.9549, 0.2347], ["H", "2i", 0.2637, 0.7418, 0.5379], ["H", "2i", 0.3023, 0.1053, 0.6065], ["H", "2i", 0.3024, 0.2507, 0.4748], ["H", "2i", 0.3539, 0.5693, 0.1493], ["H", "2i", 0.4533, 1.0007, 0.1381], ["H", "2i", 0.4921, 0.3969, 0.2153], ["C", "2i", 0.2729, 0.3886, 0.8852], ["C", "2i", 0.332, 0.7779, 0.447], ["C", "2i", 0.3713, 0.1373, 0.5151], ["C", "2i", 0.4645, 0.4722, 0.1297], ["O", "2i", 0.2495, 0.9374, 0.4042], ["O", "2i", 0.2673, 0.9366, 0.1356], ["O", "2i", 0.3109, 0.2977, 0.0028], ["Br", "2i", 0.0981, 0.817, 0.7875]], "relaxed_in": "r²SCAN+rVV10", "starting_structure": "a measured one from the Crystallography Open Database"}, "values": {"refractive_index_at_long_wavelengths": 1.57, "electronic_permittivity": 2.46, "refractive_index_at_589_nm": 1.58, "refractive_index_at_589_nm_by_polarisation": {"at 40° from a": 1.56, "at 52° from b": 1.57, "at 29° from c": 1.61}, "birefringence_at_long_wavelengths": 0.041, "birefringence_at_589_nm": 0.044, "abbe_number": 70, "onset_of_direct_absorption_at_1_per_μm_eV": 5.75, "onset_above_band_gap_eV": 1.13, "onset_of_direct_absorption_at_10_per_μm_eV": 7.48, "direct_absorption_at_589_nm_per_μm": 0, "efficiency_of_an_ideal_solar_cell_0.5_μm_thick_by_direct_absorption_percent": 0.0}, "ground_state": {"method": "r²SCAN+rVV10", "program": "dft", "energy_above_hull_meV_per_atom": 161, "magnetic_order": "ferromagnetic", "kind_of_order_is_decided_in_this_method": false}, "notes_on_the_results": {"notes": ["Every transition is moved up by 2.79 eV, which makes the least direct gap 4.62 eV, as in HSE06. That is also its band gap.", "The transition across r²SCAN+rVV10's least direct gap, at the zone-boundary point k = (0.5, −0.5, 0), is forbidden or nearly so: its Kane energy 2|p|²/m is under 0.01 eV. No transition at that point up to 3.0 eV higher has a mean Kane energy of 1 eV.", "Direct absorption that is under 1 per μm, but can still matter in a thick piece, begins at the least direct gap of 4.62 eV.", "Some polarisation reaches 1 per μm at 5.73 eV, and at 6.01 eV all of them do, a spread of 0.28 eV. The first polarisation lies at 28° from c and the last at 47° from a, 71° apart.", "Up to 12 eV, the mean ε₂, smoothed, has peaks of 0.23 at 6.0 eV and 0.80 at 7.6 eV.", "The shift exceeds the gap that it corrects, so the strength of the absorption near the edge is uncertain. Where that absorption is strong, the index is uncertain too, even at long wavelengths. In a magnet one shift for all transitions is crude, and those within an ion's own shell, which colour many such crystals, are missing. Local fields would lower the index and the absorption most for light polarised perpendicular to its chains.", "The remaining notes are on the crystal's structure and ground state.", "The magnetic order is undecided, since the lowest states are too close to rank with confidence."]}, "run_times": {"this_property": ["HSE06 single point with band energies (37 atoms, 24 k-points, bands at 4 k-points, spin-polarised): 71 s on 16 vCPUs (AMD EPYC).", "r²SCAN+rVV10 single point with independent-particle optics, 2 runs (37 atoms, 140 k-points, spin-polarised): 1.9 min (1 k-point for the optics, 53 empty bands) and 20 min (92 empty bands) on 16 vCPUs (AMD EPYC).", "Together these used 6.1 vCPU-hours."]}}